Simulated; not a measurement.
{"formula": "Pd4GaSn", "space_group": "Pnma", "property": "relaxed structure and formation energy", "method": {"name": "r²SCAN", "program": "dft", "known_error": "On alloys and other crystals with few anions or none in our tests, it missed measured formation enthalpies by 0.05 eV per atom and volumes by 1.5% on average. Its competing phases and elements may have used any of our builds. Put on one zero, their energies agreed within 0.13 meV per atom in nine of ten, but about one magnetic run in fifty ended in another state."}, "notes": ["A learned potential took the relaxation's first steps, and DFT finished it. No distortion of lower symmetry was looked for, except any that an order of spins or orbitals brings, so the crystal may be unstable against one.", "The values with spin–orbit coupling rest on a further run, with no atom moved. All the others leave it out.", "The hull is built from a list of measured and predicted phases of these elements, in the same method. Most of those were relaxed by a learned potential and then loosely by DFT, which in a few left the potential's cell as it was.", "In our tests the cohesive energies of 22 transition metals missed by 0.4 eV per atom on average, and a compound carries its elements' errors in proportion.", "The states at the Fermi level are averaged over about 0.1 eV.", "A label such as Pd1 counts that element's sites, in the structure's order.", "The formation energy is relative to fcc Pd (ferromagnetic in r²SCAN, unlike the real metal; the moments lower that metal by about 10 meV per Pd atom), α-Ga and grey Sn.", "Our list of phases has no other structure of this formula, so none was compared.", "r²SCAN puts grey tin, the reference for Sn, about 0.1 eV per atom too far below white tin, the metal (against the real difference in Mehl et al., arXiv:2010.07168). So a metal's formation energy can be about 0.1 eV too high for each Sn atom, as our fit to measured intermetallics also finds, with a wide scatter. That changes its energy above the hull only where elemental Sn is a competing phase."], "values": {"formation_energy_eV_per_atom": -0.566, "energy_above_hull_meV_per_atom": 20, "cohesive_energy_eV_per_atom": 4.32, "band_gap_eV": 0.0, "states_at_fermi_level_per_eV_per_atom": 0.33, "unenhanced_sommerfeld_coefficient_mJ_per_K2_per_mol_of_atoms": 0.77, "density_g_per_cm3": 10.6, "volume_Å3_per_atom": 16.04, "magnetic_order": "none", "formation_energy_with_spin_orbit_eV_per_atom": -0.561, "band_gap_with_spin_orbit_eV": 0.0, "states_at_fermi_level_with_spin_orbit_per_eV_per_atom": 0.33, "dimensions_of_bonding": 3, "is_polar": false, "nearest_neighbours_Å": {"Pd–Ga": 2.5, "Pd–Sn": 2.6}, "neighbours": {"Pd1": "3 Ga (2 at 2.53 and 1 at 2.60 Å), 1 Sn at 2.60 Å and 7 Pd at 2.76 to 3.07 Å", "Pd2": "4 Sn (2 at 2.75 and 2 at 2.79 Å), 1 Ga at 2.83 Å and 6 Pd (2 at 2.86, 2 at 2.93 and 2 at 3.06 Å)", "Pd3": "3 Ga (2 at 2.58 and 1 at 2.61 Å), 2 Sn at 2.85 Å and 6 Pd (2 at 2.99, 2 at 3.02 and 2 at 3.07 Å)", "Pd4": "2 Ga at 2.50 Å, 2 Sn at 2.62 and 2.67 Å and 7 Pd at 2.93 to 3.06 Å", "Ga": "9 Pd at 2.50 to 2.83 Å", "Sn": "9 Pd at 2.60 to 2.85 Å"}, "shortest_distances_of_other_pairs_Å": {"Ga–Ga": 3.44, "Sn–Sn": 3.44, "Ga–Sn": 3.87}, "lowest_mixture_of_other_formulas": [{"formula": "Pd2Ga", "space_group": "Pnma", "share_of_atoms": 0.5, "formation_energy_eV_per_atom": -0.645, "structure_is_from": "the Materials Project"}, {"formula": "Pd2Sn", "space_group": "Pnma", "share_of_atoms": 0.5, "formation_energy_eV_per_atom": -0.528, "structure_is_from": "the Materials Project"}], "energy_above_that_mixture_meV_per_atom": 20}, "structure": {"cell": {"a": 6.978, "b": 3.441, "c": 16.032}, "sites": [["Pd", "4c", 0.0091, 0.25, 0.0673], ["Pd", "4c", 0.0512, 0.25, 0.7927], ["Pd", "4c", 0.1286, 0.25, 0.5537], ["Pd", "4c", 0.1302, 0.25, 0.3437], ["Ga", "4c", 0.2544, 0.25, 0.9454], ["Sn", "4c", 0.2609, 0.25, 0.1869]], "relaxed_in": "r²SCAN", "before_relaxation": {"source": "a calculated one from the Alexandria database", "space_group": "Pnma", "cell": {"a": 7.117, "b": 3.346, "c": 16.522}, "sites": [["Pd", "4c", 0.0164, 0.25, 0.0677], ["Pd", "4c", 0.0466, 0.25, 0.793], ["Pd", "4c", 0.123, 0.25, 0.555], ["Pd", "4c", 0.1338, 0.25, 0.3409], ["Ga", "4c", 0.2527, 0.25, 0.9459], ["Sn", "4c", 0.2656, 0.25, 0.1864]]}}, "notes_on_the_results": {"notes": ["The relaxed crystal is itself among the listed phases, one from Alexandria.", "No lower state came from starting with parallel spins."]}, "run_times": {"relaxation_and_ground_state": ["The learned potential PET-MAD, first guess at the structure, which DFT may not use (24 atoms): 16 s on 4 vCPUs (Intel Xeon).", "r²SCAN single point, 5 runs (24 atoms): from 37 s (100 k-points, light settings) to 2.2 min (100 k-points, spin-polarised, light settings) on 4 vCPUs, summing to 5.7 min.", "r²SCAN relaxation (24 atoms, 108 k-points, 8 steps): 5.0 min on 4 vCPUs (Intel Xeon Platinum 8175M).", "r²SCAN relaxation (24 atoms, 252 k-points, 5 steps): 5 s on one H100 GPU.", "r²SCAN single point with band energies (24 atoms, 120 k-points, bands at 142 k-points): 2.5 min on 4 vCPUs (Intel Xeon Platinum 8488C).", "r²SCAN single point with density of states (24 atoms, 72 k-points, 576-point k-mesh for the density of states): 78 s on 4 vCPUs (Intel Xeon 6975P-C).", "r²SCAN+SOC single point with density of states (24 atoms, 72 k-points, 576-point k-mesh for the density of states): 82 s on 16 vCPUs (AMD EPYC).", "Together these used 81 vCPU-minutes and 5 s of an H100."]}}